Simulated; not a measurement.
{"formula": "Na3VO3S", "space_group": "R3c", "property": "band gap under pressure", "method": {"name": "r²SCAN, from cells of slightly less and more volume with the shape and atoms relaxed, at 0 K", "program": "dft", "known_error": "In our tests of r²SCAN on nine mostly stiff crystals without moments, the gap's dE/d ln V was on average 1.0 eV from the measured one and its dE/dP 7 meV per GPa, though a soft crystal's error per GPa can be many times that."}, "notes": ["The remaining notes are on the crystal's structure and ground state.", "In a chromate or an alkali metal's vanadate, the gap in r²SCAN can be too wide, as four were by 15 to 23% in our tests."], "caution": "Some of these results are doubtful; see the notes after them.", "structure": {"cell": {"a": 8.51, "c": 12.164}, "sites": [["Na", "18b", -0.0003, 0.309, 0], ["V", "6a", 0, 0, 0.2176], ["O", "18b", 0.0002, 0.1888, 0.1742], ["S", "6a", 0, 0, 0.4009]], "relaxed_in": "r²SCAN", "starting_structure": "a calculated one from the Materials Project"}, "values": {"gap_slope_with_pressure_meV_per_GPa": -1.9, "gap_slope_with_log_volume_eV": 0.08, "least_direct_gap_slope_with_log_volume_eV": 0.08, "hydrostatic_bulk_modulus_GPa": 39.6}, "ground_state": {"method": "r²SCAN", "program": "dft", "energy_above_hull_meV_per_atom": 0, "band_gap_eV": 3.39, "magnetic_order": "none"}, "notes_on_the_results": {"notes": ["With 2% less and more volume (steps of 0.02 in ln V), and the shape and atoms relaxed, the pressure changes by +0.83 and −0.75 GPa, which is a bulk modulus of 39.6 GPa. Each 1% of volume changes a by 0.35% and c by 0.31%.", "The r²SCAN gap changes by −2 meV when squeezed and by +1 meV when stretched, so dE/d ln V is 0.08 eV and dE/dP is −1.9 meV per GPa.", "The gap stays direct, so the least direct gap has nearly the same slope.", "A slope of under 1 eV in the volume is within the method's error, so even its sign is unsure."]}, "run_times": {"this_property": ["r²SCAN relaxation in a fixed cell, 7 runs (16 atoms, 175 k-points): from 11 s (2 steps) to 28 s (5 steps) on 16 vCPUs (AMD EPYC), summing to 2.0 min.", "r²SCAN single point with band energies, 3 runs (16 atoms, 50 k-points, bands at 24 k-points): 17 to 20 s each on 4 vCPUs (AMD EPYC), summing to 54 s.", "Together these used 36 vCPU-minutes."]}}